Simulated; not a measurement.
{"formula": "FeSO4·H2O", "space_group": "C2/c", "property": "magnetic order and moments", "units": {"net spin moment": "μB per formula unit", "spin moment of Fe": "μB"}, "notes": ["An atom's calculated moment is the spin within a sphere whose radius is about 0.4 of its shortest bond. That isn't what is measured: in an ionic crystal it leaves out part of the ion's spin, a tenth in one test. So no difference from a measured moment is worked out.", "The measured volume is a single paper's, mostly at room temperature, and other papers' can differ from it by 1 or 2%.", "A ground state's magnetic order is among collinear orders.", "A ground state's net spin moment is of the spins alone.", "A ground state's spin moment of Fe is of the spin within an atomic sphere.", "A hybrid's magnetic order is among a few collinear orders from r²SCAN's search.", "The starting structure is a measured one from the Crystallography Open Database, with 18 atoms in the primitive cell.", "The ground states with a U are in r²SCAN+U (U = 2.5 eV on Fe) and PBE+U (U = 3.5 eV on Fe).", "Each ground state has the lowest of a few collinear magnetic orders, which needn't be the real crystal's.", "A method without structure_from relaxed the crystal itself. Its time sums all of its runs on this crystal, with any search of magnetic orders. A method with structure_from starts from that ground state, whose runs its time leaves out, and so does one with relaxed_again_from, which then relaxes the crystal by its own method. Runs on elements and free atoms, which many crystals share, are mostly left out too. Machines differ, so like runs' times can differ severalfold. K-points are counted before symmetry."], "caution": "Some of these results are doubtful; see the notes after them.", "calculated": {"the local density approximation": [{"method": "LDA", "program": "our DFT code", "qualified_as": {"net spin moment": "in its own antiferromagnetic order"}, "notes": ["The ground state's runs didn't search the filling of the open d or f shell, so a state of lower energy, perhaps with a gap, may have been missed."], "values": {"magnetic order": "antiferromagnetic", "net spin moment": 0.0, "spin moment of Fe": 3.27}, "volume_above_measured_percent": -6.8, "vCPU_hours": 3.4, "longest_run": "Our DFT code, LDA single point with band energies (36 atoms, 384 k-points, bands at 191 k-points, spin-polarised): 2.2 min on 16 vCPUs (AMD EPYC)"}], "GGAs": [{"method": "AM05", "program": "VASP 6.6.1", "qualified_as": {"net spin moment": "in its own antiferromagnetic order"}, "notes": ["The ground state's runs didn't search the filling of the open d or f shell, so a state of lower energy, perhaps with a gap, may have been missed."], "values": {"magnetic order": "antiferromagnetic", "net spin moment": 0.0, "spin moment of Fe": 3.33}, "volume_above_measured_percent": 1.4}, {"method": "BLYP", "program": "our DFT code", "qualified_as": {"net spin moment": "in its own antiferromagnetic order"}, "values": {"magnetic order": "antiferromagnetic", "net spin moment": 0.0, "spin moment of Fe": 3.35}, "volume_above_measured_percent": 9.7, "vCPU_hours": 1.3, "longest_run": "Our DFT code, BLYP single point with band energies (36 atoms, 96 k-points, bands at 122 k-points, spin-polarised): 47 s on 16 vCPUs (AMD EPYC)"}, {"method": "PBE", "program": "our DFT code", "qualified_as": {"net spin moment": "in its own antiferromagnetic order"}, "values": {"magnetic order": "antiferromagnetic", "net spin moment": 0.0, "spin moment of Fe": 3.35}, "volume_above_measured_percent": 5.5, "vCPU_hours": 1.1, "longest_run": "Our DFT code, PBE single point with band energies (36 atoms, 120 k-points, bands at 128 k-points, spin-polarised): 35 s on 16 vCPUs (AMD EPYC)"}, {"method": "PBEsol", "program": "our DFT code", "qualified_as": {"net spin moment": "in its own antiferromagnetic order"}, "values": {"magnetic order": "antiferromagnetic", "net spin moment": 0.0, "spin moment of Fe": 3.31}, "volume_above_measured_percent": -0.5, "vCPU_hours": 1.0, "longest_run": "Our DFT code, PBEsol single point with band energies (36 atoms, 120 k-points, bands at 127 k-points, spin-polarised): 33 s on 16 vCPUs (AMD EPYC)"}, {"method": "revPBE", "program": "our DFT code", "qualified_as": {"net spin moment": "in its own antiferromagnetic order"}, "values": {"magnetic order": "antiferromagnetic", "net spin moment": 0.0, "spin moment of Fe": 3.38}, "volume_above_measured_percent": 10.9, "vCPU_hours": 1.2, "longest_run": "Our DFT code, revPBE single point with band energies (36 atoms, 96 k-points, bands at 128 k-points, spin-polarised): 72 s on 16 vCPUs (Intel Xeon)"}, {"method": "RPBE", "program": "our DFT code", "qualified_as": {"net spin moment": "in its own antiferromagnetic order"}, "values": {"magnetic order": "antiferromagnetic", "net spin moment": 0.0, "spin moment of Fe": 3.39}, "volume_above_measured_percent": 12.3, "vCPU_hours": 1.3, "longest_run": "Our DFT code, RPBE single point with band energies (36 atoms, 96 k-points, bands at 122 k-points, spin-polarised): 38 s on 16 vCPUs (AMD EPYC)"}], "GGAs with dispersion forces": [{"method": "BEEF-vdW", "program": "VASP 6.6.1", "qualified_as": {"net spin moment": "in its own antiferromagnetic order"}, "values": {"magnetic order": "antiferromagnetic", "net spin moment": 0.0, "spin moment of Fe": 3.4}, "volume_above_measured_percent": 7.1}, {"method": "optB86b-vdW", "program": "VASP 6.6.1", "qualified_as": {"net spin moment": "in its own antiferromagnetic order"}, "values": {"magnetic order": "antiferromagnetic", "net spin moment": 0.0, "spin moment of Fe": 3.33}, "volume_above_measured_percent": -0.4}, {"method": "optB88-vdW", "program": "VASP 6.6.1", "qualified_as": {"net spin moment": "in its own antiferromagnetic order"}, "values": {"magnetic order": "antiferromagnetic", "net spin moment": 0.0, "spin moment of Fe": 3.33}, "volume_above_measured_percent": 0.2}, {"method": "PBE+D3", "program": "our DFT code", "qualified_as": {"net spin moment": "in its own antiferromagnetic order"}, "caution": "Some of these results are doubtful; see the notes after them.", "values": {"magnetic order": "antiferromagnetic", "net spin moment": 0.0, "spin moment of Fe": 3.34}, "volume_above_measured_percent": 0.8, "vCPU_hours": 1.2, "longest_run": "Our DFT code, PBE+D3 single point with band energies (36 atoms, 120 k-points, bands at 128 k-points, spin-polarised): 46 s on 16 vCPUs (AMD EPYC)"}, {"method": "rev-vdW-DF2", "program": "VASP 6.6.1", "qualified_as": {"net spin moment": "in its own antiferromagnetic order"}, "values": {"magnetic order": "antiferromagnetic", "net spin moment": 0.0, "spin moment of Fe": 3.33}, "volume_above_measured_percent": 0.1}, {"method": "revPBE+D3", "program": "our DFT code", "qualified_as": {"net spin moment": "in its own antiferromagnetic order"}, "caution": "Some of these results are doubtful; see the notes after them.", "values": {"magnetic order": "antiferromagnetic", "net spin moment": 0.0, "spin moment of Fe": 3.35}, "volume_above_measured_percent": 0.8, "vCPU_hours": 0.99, "longest_run": "Our DFT code, revPBE+D3 single point with band energies (36 atoms, 120 k-points, bands at 128 k-points, spin-polarised): 34 s on 16 vCPUs (AMD EPYC)"}, {"method": "rVV10", "program": "VASP 6.6.1", "qualified_as": {"net spin moment": "in its own antiferromagnetic order"}, "values": {"magnetic order": "antiferromagnetic", "net spin moment": 0.0, "spin moment of Fe": 3.33}, "volume_above_measured_percent": 1.1}, {"method": "vdW-DF-cx", "program": "VASP 6.6.1", "qualified_as": {"net spin moment": "in its own antiferromagnetic order"}, "values": {"magnetic order": "antiferromagnetic", "net spin moment": 0.0, "spin moment of Fe": 3.33}, "volume_above_measured_percent": -0.5}, {"method": "vdW-DF2", "program": "VASP 6.6.1", "qualified_as": {"net spin moment": "in its own antiferromagnetic order"}, "values": {"magnetic order": "antiferromagnetic", "net spin moment": 0.0, "spin moment of Fe": 3.35}, "volume_above_measured_percent": 6.8}, {"method": "vdW-DF3-opt2", "program": "VASP 6.6.1", "qualified_as": {"net spin moment": "in its own antiferromagnetic order"}, "values": {"magnetic order": "antiferromagnetic", "net spin moment": 0.0, "spin moment of Fe": 3.32}, "volume_above_measured_percent": -0.8}], "meta-GGAs": [{"method": "LAK", "program": "VASP 6.6.1", "qualified_as": {"net spin moment": "in its own antiferromagnetic order"}, "values": {"magnetic order": "antiferromagnetic", "net spin moment": 0.0, "spin moment of Fe": 3.45}, "volume_above_measured_percent": 0.7}, {"method": "MS2", "program": "VASP 6.6.1", "qualified_as": {"net spin moment": "in its own antiferromagnetic order"}, "values": {"magnetic order": "antiferromagnetic", "net spin moment": 0.0, "spin moment of Fe": 3.38}, "volume_above_measured_percent": 1.2}, {"method": "revTPSS", "program": "VASP 6.6.1", "qualified_as": {"net spin moment": "in its own antiferromagnetic order"}, "values": {"magnetic order": "antiferromagnetic", "net spin moment": 0.0, "spin moment of Fe": 3.37}, "volume_above_measured_percent": 3.6}, {"method": "r²SCAN", "program": "our DFT code", "qualified_as": {"net spin moment": "in its own antiferromagnetic order"}, "values": {"magnetic order": "antiferromagnetic", "net spin moment": 0.0, "spin moment of Fe": 3.42}, "volume_above_measured_percent": 0.1, "vCPU_hours": 0.97, "longest_run": "Our DFT code, r²SCAN single point with band energies (36 atoms, 120 k-points, bands at 75 k-points, spin-polarised): 33 s on 16 vCPUs (AMD EPYC)"}, {"method": "r²SCAN", "program": "VASP 6.6.1", "qualified_as": {"net spin moment": "in its own antiferromagnetic order"}, "values": {"magnetic order": "antiferromagnetic", "net spin moment": 0.0, "spin moment of Fe": 3.42}, "volume_above_measured_percent": 0.1}, {"method": "r²SCAN+D3", "program": "our DFT code", "qualified_as": {"net spin moment": "in its own antiferromagnetic order"}, "caution": "Some of these results are doubtful; see the notes after them.", "values": {"magnetic order": "antiferromagnetic", "net spin moment": 0.0, "spin moment of Fe": 3.41}, "volume_above_measured_percent": -1.9, "vCPU_hours": 0.96, "longest_run": "Our DFT code, r²SCAN+D3 single point with band energies (36 atoms, 120 k-points, bands at 75 k-points, spin-polarised): 30 s on 16 vCPUs (AMD EPYC)"}, {"method": "r²SCAN+D4", "program": "our DFT code", "qualified_as": {"net spin moment": "in its own antiferromagnetic order"}, "values": {"magnetic order": "antiferromagnetic", "net spin moment": 0.0, "spin moment of Fe": 3.41}, "volume_above_measured_percent": -1.7, "vCPU_hours": 0.97, "longest_run": "Our DFT code, r²SCAN+D4 single point with band energies (36 atoms, 120 k-points, bands at 75 k-points, spin-polarised): 30 s on 16 vCPUs (AMD EPYC)"}, {"method": "r²SCAN+rVV10", "program": "our DFT code", "qualified_as": {"net spin moment": "in its own antiferromagnetic order"}, "values": {"magnetic order": "antiferromagnetic", "net spin moment": 0.0, "spin moment of Fe": 3.41}, "volume_above_measured_percent": -2.5, "vCPU_hours": 1.1, "longest_run": "Our DFT code, r²SCAN+rVV10 single point with band energies (36 atoms, 120 k-points, bands at 18 k-points, spin-polarised): 36 s on 16 vCPUs (Intel Xeon)"}], "functionals with a Hubbard U": [{"method": "PBE+U", "program": "our DFT code", "qualified_as": {"net spin moment": "in its own antiferromagnetic order"}, "values": {"magnetic order": "antiferromagnetic", "net spin moment": 0.0, "spin moment of Fe": 3.46}, "volume_above_measured_percent": 6.7, "vCPU_hours": 1.1, "longest_run": "Our DFT code, PBE+U search for the lowest filling of the orbitals (18 atoms, 18 k-points, spin-polarised, light settings): 48 s on 4 vCPUs (AMD EPYC)"}, {"method": "r²SCAN+U", "program": "our DFT code", "qualified_as": {"net spin moment": "in its own antiferromagnetic order"}, "values": {"magnetic order": "antiferromagnetic", "net spin moment": 0.0, "spin moment of Fe": 3.47}, "volume_above_measured_percent": 0.9, "vCPU_hours": 1.4, "longest_run": "Our DFT code, r²SCAN+U search for the lowest filling of the orbitals (18 atoms, 18 k-points, spin-polarised, light settings): 88 s on 4 vCPUs (AMD EPYC)"}], "hybrid functionals": [{"method": "B3LYP", "program": "our DFT code", "qualified_as": {"net spin moment": "in its own antiferromagnetic order"}, "values": {"magnetic order": "antiferromagnetic", "net spin moment": 0.0, "spin moment of Fe": 3.46}, "volume_above_measured_percent": 6.1, "vCPU_hours": 6.8, "longest_run": "Our DFT code, B3LYP single point (36 atoms, 24 k-points, spin-polarised): 6.8 min on 16 vCPUs (AMD EPYC)"}, {"method": "HSE06", "program": "our DFT code", "qualified_as": {"net spin moment": "in its own antiferromagnetic order"}, "values": {"magnetic order": "antiferromagnetic", "net spin moment": 0.0, "spin moment of Fe": 3.48}, "volume_above_measured_percent": 3.1, "vCPU_hours": 7.1, "longest_run": "Our DFT code, HSE06 single point (36 atoms, 24 k-points, spin-polarised): 8.4 min on 16 vCPUs (AMD EPYC)"}, {"method": "HSE06+D3", "program": "our DFT code", "qualified_as": {"net spin moment": "in its own antiferromagnetic order"}, "caution": "Some of these results are doubtful; see the notes after them.", "values": {"magnetic order": "antiferromagnetic", "net spin moment": 0.0, "spin moment of Fe": 3.47}, "volume_above_measured_percent": -1.4, "vCPU_hours": 6.9, "longest_run": "Our DFT code, HSE06+D3 single point (36 atoms, 24 k-points, spin-polarised): 10 min on 16 vCPUs (Intel Xeon)"}, {"method": "HSEsol", "program": "our DFT code", "qualified_as": {"net spin moment": "in its own antiferromagnetic order"}, "values": {"magnetic order": "antiferromagnetic", "net spin moment": 0.0, "spin moment of Fe": 3.46}, "volume_above_measured_percent": -1.2, "vCPU_hours": 23, "longest_run": "Our DFT code, HSEsol relaxation (36 atoms, 24 k-points, spin-polarised, 8 steps): 35 min on 16 vCPUs (AMD EPYC)"}, {"method": "PBE0", "program": "our DFT code", "qualified_as": {"net spin moment": "in its own antiferromagnetic order"}, "values": {"magnetic order": "antiferromagnetic", "net spin moment": 0.0, "spin moment of Fe": 3.48}, "volume_above_measured_percent": 3.0, "vCPU_hours": 7.8, "longest_run": "Our DFT code, PBE0 relaxation (18 atoms, 48 k-points, spin-polarised, 9 steps): 8.1 min on 16 vCPUs (Intel Xeon)"}, {"method": "r²SCAN0", "program": "our DFT code", "qualified_as": {"net spin moment": "in its own antiferromagnetic order"}, "values": {"magnetic order": "antiferromagnetic", "net spin moment": 0.0, "spin moment of Fe": 3.5}, "volume_above_measured_percent": -0.4, "vCPU_hours": 8.6, "longest_run": "Our DFT code, r²SCAN0 single point (36 atoms, 24 k-points, spin-polarised): 16 min on 16 vCPUs (AMD EPYC)"}, {"method": "r²SCANh", "program": "our DFT code", "qualified_as": {"net spin moment": "in its own antiferromagnetic order"}, "values": {"magnetic order": "antiferromagnetic", "net spin moment": 0.0, "spin moment of Fe": 3.46}, "volume_above_measured_percent": -0.2, "vCPU_hours": 6.1, "longest_run": "Our DFT code, r²SCANh single point (36 atoms, 24 k-points, spin-polarised): 8.6 min on 16 vCPUs (AMD EPYC)"}]}, "without_a_value": [{"methods": ["SCAN in VASP"], "why": "Our set-up doesn't run it."}, {"methods": ["OFR2 in VASP"], "why": "Our set-up doesn't run it."}], "notes_on_the_results": {"notes_on_several_methods": [{"methods": ["PBE+D3", "revPBE+D3", "r²SCAN+D3", "HSE06+D3"], "note": "D3's coefficients change steeply with this crystal's size, which may have given it a false cell, energy, modulus or magnetic order."}]}}